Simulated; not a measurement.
{"formula": "CaFe2Si4O12", "space_group": "C2", "property": "surface energy and band edges", "of": {"face": "(1 1 -1)", "terminations": ["O, with SiO at 0.44 Å beneath it as cut", "CaO, with Si at 0.40 Å beneath it as cut"]}, "method": {"name": "r²SCAN+U (U = 2.5 eV on Fe) on a slab, with HSE06 for the band edges that are marked so", "program": "dft"}, "notes": ["The slab's two sides differ, so its energy and stress are their means, and any pair of numbers is in the order of the terminations.", "With a U, the d or f electrons at a face may have several states, and no other was sought.", "The slab is bare and stoichiometric. A learned potential (PET-OMat) chose its cut and starting positions, from which r²SCAN+U relaxed it, with its middle held.", "The remaining notes are on the crystal's structure and ground state.", "In our tests on oxides, the gap in r²SCAN with a U missed measured ones by 0.5 eV on average, and was about as often too wide as too narrow.", "r²SCAN+U can choose the wrong magnetic order, or give one to a crystal that really has none."], "caution": "Some of these results are doubtful; see the notes after them.", "structure": {"cell": {"a": 9.658, "b": 8.837, "c": 5.289, "beta": 107.18}, "sites": [["Ca", "2a", 0, -0.001, 0], ["Fe", "2a", 0, 0.5827, 0], ["Fe", "2b", 0, 0.7873, 0.5], ["Si", "4c", 0.2086, 0.2862, 0.0128], ["Si", "4c", 0.2093, 0.1079, 0.5212], ["O", "4c", 0.1142, 0.7794, 0.8913], ["O", "4c", 0.1155, 0.6247, 0.3808], ["O", "4c", 0.1357, 0.9442, 0.4399], ["O", "4c", 0.1453, 0.1783, 0.7508], ["O", "4c", 0.149, 0.4541, 0.9584], ["O", "4c", 0.1499, 0.2014, 0.2384]], "relaxed_in": "r²SCAN+U (U = 2.5 eV on Fe)", "starting_structure": "a calculated one from the Materials Project", "slab": {"atoms": 190, "thickness_A": 22.1, "surface_cell": {"a": 9.54, "b": 10.3, "gamma": 82.5}}}, "values": {"mean_surface_energy_J_per_m2": null, "ionisation_energy_eV": null, "electron_affinity_eV": null}, "ground_state": {"method": "r²SCAN+U", "program": "dft", "energy_above_hull_meV_per_atom": 21, "magnetic_order": "antiferromagnetic"}, "notes_on_the_results": {"notes": ["The slab, or the cell that it's set against, may not have kept the crystal's state of spins and orbitals, since the slab has under a quarter of that cell's gap. So its figures are unreliable, and none is given as a value.", "The cut breaks 6.2 Ca–O (2.36 to 2.70 Å), 4.1 Fe–O (2.03 to 2.22 Å) and 4.1 Si–O (1.64 to 1.66 Å) bonds per nm², for the two new faces together."], "on_the_method": {"known_error": "None applies, since it gives no value."}}, "run_times": {"this_property": ["The learned potential PET-OMat, first guess at the structure, which DFT may not use (38 atoms): 11 s on 4 vCPUs (AMD EPYC).", "The learned potential PET-OMat, screening and relaxations of candidate slabs, 7 runs: from 10 s (at most 96 atoms) to 26 min (at most 200 atoms, 11 faces) on 16 vCPUs (AMD EPYC), summing to 44 min.", "r²SCAN+U single point, 28 runs (spin-polarised): from 13 s (38 atoms, 32 k-points) to 13 min (190 atoms, 9 k-points, cell with vacuum) on 16 vCPUs, summing to 1.9 h.", "r²SCAN+U single point, 4 runs (spin-polarised, cell with vacuum): from 8.2 min (114 atoms, 77 k-points) to 67 min (190 atoms, 36 k-points) on 32 vCPUs, summing to 2.0 h.", "r²SCAN+U relaxation in a fixed cell, 7 runs (spin-polarised, cell with vacuum): from 2.7 min (114 atoms, 4 k-points, 7 steps) to 28 min (190 atoms, 9 k-points, 8 steps) on 16 vCPUs, summing to 86 min.", "r²SCAN+U single point with band energies, 4 runs (spin-polarised): from 17 s (38 atoms, 20 k-points, bands at 1 k-point) to 18 min (190 atoms, 9 k-points, bands at 14 k-points, cell with vacuum) on 16 vCPUs, summing to 36 min.", "HSE06 single point with band energies (38 atoms, 20 k-points, bands at 4 k-points, spin-polarised): 56 s on 16 vCPUs (AMD EPYC).", "HSE06 single point, 3 runs (spin-polarised, cell with vacuum): from 9.4 min (114 atoms, 4 k-points) to 22 min (76 atoms, 8 k-points) on 16 vCPUs (Intel Xeon), summing to 51 min.", "Together these used 154 vCPU-hours.", "These runs were for 7 cuts of its faces together."]}}